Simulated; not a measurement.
{"material": "amorphous Al₆₅Ca₁₉B₁₆ oxynitride with 5% N", "nominal_atomic_percent": {"Al": 27.42, "B": 6.75, "Ca": 8.01, "N": 2.89, "O": 54.93}, "how_its_cells_were_made": "The learned potential PET-MAD-S 1.6 cooled 6 melts of about 102 atoms (starting temperature 3300 to 3900 K) at 91 to 110 K/ps, with its pressure corrected to DFT's, to 45% of their starting temperature, and then to 300 K in a few ps. VASP, in r²SCAN+rVV10 without spin, then relaxed each glass's atoms and volume at 0 K. Springs kept the hot anions from pairing. So fast a quench leaves more disorder than a real glass has, and the composition may really crystallise or unmix.", "cell": "Number 4 of 6. One cell's values scatter about the glass's.", "atoms_in_the_cell": {"Al": 28, "B": 7, "Ca": 8, "N": 3, "O": 56}, "structure": {"method": "A learned potential's quench, last relaxed in r²SCAN+rVV10 by our DFT code.", "cubic_cell_side_angstrom": 10.613, "positions_angstrom": {"Al": [[1.68, 8.11, 7.47], [6.86, 4.13, 1.31], [0.16, 0.11, 6.62], [2.74, 0.26, 5.87], [5.34, 4.07, 7.84], [8.52, 2.32, 2.53], [3.85, 6.53, 7.28], [10.3, 10.55, 1.97], [0.14, 2.0, 8.89], [0.95, 5.51, 1.23], [7.53, 5.74, 9.48], [1.56, 2.32, 1.22], [6.93, 7.01, 6.81], [3.04, 7.09, 2.82], [4.88, 2.24, 6.2], [10.42, 4.29, 3.84], [4.28, 9.64, 8.1], [5.41, 8.27, 1.62], [8.75, 3.69, 7.96], [2.81, 4.06, 3.01], [1.3, 6.58, 4.97], [7.29, 9.96, 2.18], [9.42, 8.92, 4.54], [1.85, 9.34, 3.43], [1.76, 1.71, 3.97], [10.07, 9.47, 9.4], [6.62, 8.54, 9.72], [8.0, 9.78, 7.23]], "B": [[2.6, 1.07, 9.51], [9.29, 2.83, 0.04], [7.36, 1.78, 6.4], [9.84, 5.86, 9.79], [9.54, 6.25, 5.6], [6.24, 1.95, 1.37], [5.35, 5.63, 2.77]], "Ca": [[8.41, 6.84, 2.06], [4.0, 0.45, 2.03], [4.22, 5.68, 0.09], [1.62, 3.44, 6.53], [2.34, 8.59, 10.5], [5.36, 8.74, 4.87], [6.54, 1.36, 9.33], [7.02, 4.01, 4.79]], "N": [[10.21, 7.43, 5.21], [4.9, 6.98, 2.8], [8.6, 3.43, 1.07]], "O": [[5.25, 6.84, 6.28], [2.66, 0.09, 4.09], [1.87, 4.04, 1.42], [3.27, 1.96, 5.68], [6.38, 1.66, 5.43], [1.93, 1.9, 8.66], [2.12, 6.55, 6.61], [0.63, 8.29, 8.82], [9.33, 10.02, 5.97], [4.15, 5.24, 8.43], [6.5, 5.49, 0.27], [9.18, 5.31, 8.68], [5.15, 4.01, 6.07], [5.05, 2.33, 7.98], [6.72, 5.26, 2.81], [0.46, 5.55, 10.18], [8.21, 6.0, 5.98], [0.69, 1.32, 2.44], [10.47, 5.15, 5.41], [8.78, 2.48, 9.39], [4.83, 8.0, 10.6], [10.41, 0.32, 8.35], [0.96, 1.25, 5.6], [5.84, 9.81, 8.81], [6.34, 0.64, 1.03], [8.37, 9.26, 8.92], [2.38, 5.64, 3.78], [3.38, 8.06, 8.15], [0.06, 2.38, 0.07], [2.86, 9.03, 2.03], [5.61, 9.64, 2.77], [1.33, 3.43, 4.11], [0.1, 9.5, 3.35], [3.01, 2.29, 2.75], [4.24, 10.13, 6.42], [8.92, 6.6, 10.5], [2.31, 6.64, 1.23], [5.78, 2.88, 0.49], [3.13, 10.48, 9.13], [7.17, 8.64, 6.25], [2.64, 1.31, 0.26], [7.54, 0.82, 7.35], [8.03, 2.95, 6.51], [9.06, 3.22, 3.88], [10.44, 3.19, 7.67], [1.57, 9.62, 6.56], [6.84, 7.11, 8.61], [10.55, 9.79, 0.44], [7.11, 8.63, 0.89], [8.67, 0.57, 2.25], [8.12, 8.81, 3.35], [2.32, 7.94, 4.28], [4.48, 4.59, 2.5], [6.71, 2.47, 2.58], [6.98, 4.37, 8.41], [10.38, 5.53, 2.55]]}}, "density": {"method": "The volume that VASP's r²SCAN+rVV10 gave after the learned potential's quench.", "known_error": "It was 4% from the measured density (root mean square) in 45 oxide glasses and dense films.", "g_per_cm3": 2.9}, "thermal_conductivity": {"method": "Calculated by the harmonic theory of Allen and Feldman, in r²SCAN+rVV10 without spin, by our plane-wave PAW DFT code. That relaxed the cell's atoms again at its volume, to 0.003 eV/Å, and found its force constants by perturbation theory, at 500 eV and Γ. They were interpolated to 4×4×4 wavevectors, with the long-ranged forces of the Born charges. A mode's diffusivity sums its couplings to the others by the heat flux, and we gave that sum's delta function a Gaussian's standard deviation of 1.4 meV, which is four spacings of the lower half of the modes. The modes have Bose–Einstein statistics, and the structure is frozen at every temperature. Anharmonicity, the long free paths of sound waves, any electrons' heat and a film's interfaces are left out.", "known_error": "It usually reads low, and it failed its check on films. For about 55 bulk oxide glasses at room temperature, it gave a median 0.8 of the measured value, and 0.65 to 1.1 for eight in ten. About a quarter of those were measured as diffusivities, which we multiplied by our own heat capacities. For 19 oxide and nitride films the median was 0.8 too, but that range was 0.5 to 1.6, and it predicted the changes between one laboratory's films no better than assuming none. In–Zn and In–Ga–Zn oxides read 0.45 to 0.75, and no oxide of Hf or Zr could be checked. Other temperatures are nearly unchecked, and the cold values can be much lower still, as Si₃N₄'s was at 100 K.", "at_300_k_w_per_m_k": 1.06, "along_x_y_and_z_at_300_k_w_per_m_k": [1.08, 1.07, 1.04], "by_temperature_w_per_m_k": {"100 K": 0.484, "150 K": 0.708, "200 K": 0.867, "250 K": 0.981, "300 K": 1.06, "400 K": 1.17, "500 K": 1.23, "600 K": 1.27}}, "dielectric_response": {"method": "Perturbation theory in r²SCAN+rVV10 by our DFT code, on a shifted 2×2×2 mesh, with the ions' part from the harmonic modes at Γ. One soft mode can dominate that part in a cell.", "known_error": "These weren't themselves checked against measurements. In 356 oxide cells both constants were a median 2% above those of a method in VASP, whose static constant erred by about 25% against measured oxides. That one was 1.6 to 1.8 times too high for five of nine films with much La or Zr, and only 0.4 to 0.6 of the four highest measured constants, those of Nb₂O₅, SrTa₂O₆, LaLuO₃ and a bismuth borate.", "electronic_dielectric_constant": 2.79, "static_dielectric_constant": 8.92, "mean_born_charges_e": {"Al": 2.66, "B": 1.97, "Ca": 2.39, "N": -2.03, "O": -1.81}}, "run_times": ["r²SCAN+rVV10 relaxation, perturbation theory with a field and Allen–Feldman sums in our DFT code (102 atoms): 527 s on 16 vCPUs (AMD EPYC)."]}